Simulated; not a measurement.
{"formula": "Pd8GeSb2", "space_group": "Immm", "property": "Bader charges", "method": {"name": "r²SCAN, with Bader's analysis of the density", "program": "our DFT code", "known_error": "In our tests on over 100 crystals, our DFT code's and VASP's mean charges of an element differed by 0.01 e in the median, and by about 0.3 e at most, in perchlorates, where our DFT code's match a calculation with all the electrons."}, "notes": ["Sites are numbered by element in the order of the structure's list, and are given only where an element's atoms differ by 0.05 e or more.", "A Bader charge is not an oxidation state: in a salt it's usually smaller, and in an alloy it also counts how the atoms share the space.", "Our own script averages the atoms' charges, and gives any maximum of the density on a bond between two like atoms of a non-metal or metalloid to those atoms.", "Electrons between the atoms, as in an electride, count as an atom's unless the density has a maximum there.", "The values leave out spin–orbit coupling."], "structure": {"cell": {"a": 4.058, "b": 7.584, "c": 11.797}, "sites": [["Pd", "4g", 0, 0.3096, 0], ["Pd", "4i", 0, 0, 0.1271], ["Pd", "8l", 0, 0.2358, 0.3378], ["Ge", "2b", 0, 0.5, 0.5], ["Sb", "4j", 0.5, 0, 0.3136]], "relaxed_in": "r²SCAN", "starting_structure": "a calculated one from the Alexandria database"}, "values": {"mean_charges_e": {"Pd": -0.21, "Ge": 0.5, "Sb": 0.6}, "charges_of_unlike_sites_e": {"Pd1": -0.18, "Pd2": -0.21, "Pd3": -0.23}, "mean_basin_volumes_Å3": {"Pd": 16.7, "Ge": 13.5, "Sb": 17.3}}, "ground_state": {"method": "r²SCAN", "program": "our DFT code", "energy_above_hull_meV_per_atom": 59, "magnetic_order": "none"}, "run_times": {"this_property": ["Our DFT code, r²SCAN single point with Bader charges (11 atoms, 540 k-points): 80 s on 4 vCPUs (Intel Xeon)."]}}